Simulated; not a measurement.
{"formula": "Nb3Mo7", "space_group": "C2/m", "property": "Bader charges", "method": {"name": "r²SCAN, with Bader's analysis of the density", "program": "our DFT code", "known_error": "In our tests on over 100 crystals, our DFT code's and VASP's mean charges of an element differed by 0.01 e in the median, and by about 0.3 e at most, in perchlorates, where our DFT code's match a calculation with all the electrons."}, "notes": ["Sites are numbered by element in the order of the structure's list, and are given only where an element's atoms differ by 0.05 e or more.", "A Bader charge is not an oxidation state: in a salt it's usually smaller, and in an alloy it also counts how the atoms share the space.", "Our own script averages the atoms' charges, and gives any maximum of the density on a bond between two like atoms of a non-metal or metalloid to those atoms.", "Electrons between the atoms, as in an electride, count as an atom's unless the density has a maximum there."], "structure": {"cell": {"a": 13.534, "b": 4.513, "c": 5.53, "beta": 105.75}, "sites": [["Nb", "2a", 0, 0, 0], ["Nb", "4i", 0.1993, 0, 0.7999], ["Mo", "2c", 0, 0, 0.5], ["Mo", "4i", 0.1997, 0, 0.3027], ["Mo", "4i", 0.3998, 0, 0.6004], ["Mo", "4i", 0.4014, 0, 0.1025]], "relaxed_in": "r²SCAN", "starting_structure": "a calculated one from the Alexandria database"}, "values": {"mean_charges_e": {"Nb": 0.64, "Mo": -0.27}, "charges_of_unlike_sites_e": {"Mo1": -0.29, "Mo2": -0.36, "Mo3": -0.1, "Mo4": -0.36}, "mean_basin_volumes_Å3": {"Nb": 14.5, "Mo": 17.0}}, "ground_state": {"method": "r²SCAN", "program": "our DFT code", "energy_above_hull_meV_per_atom": 6, "magnetic_order": "none"}, "run_times": {"this_property": ["Our DFT code, r²SCAN single point with Bader charges (10 atoms, 588 k-points): 17 s on 16 vCPUs (AMD EPYC)."]}}